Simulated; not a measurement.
{"formula": "CsAuO", "space_group": "I4/mmm", "property": "electronic permittivity and Born charges", "method": {"name": "HSE06 perturbation theory, with the ions held, on the structure from r²SCAN+rVV10", "program": "dft", "known_error": "In our tests of HSE06 on 19 crystals without moments, the electronic permittivity was typically 2% from the measured one, and at worst 35% too low."}, "notes": ["The indices and the reflectance, at normal incidence, hold well below the gap and above the vibrations, and the polarisability is by Clausius and Mossotti's relation. A single permittivity is a mean over directions, and the single index and the reflectance follow from the mean electronic permittivity. The principal indices are listed lowest first, and the birefringence is their spread.", "Tensors have x along a and y in the plane of a and b, and a Born tensor is that of the atom at its site's listed position, with a row for each direction of the field.", "The structure's stability wasn't tested in HSE06.", "The values leave out spin–orbit coupling.", "The remaining notes are on the crystal's structure and ground state.", "In our tests on compounds of Rh, Ir, Pd, Pt or Au with oxygen or a halogen, the gap in r²SCAN+rVV10 was typically 30 to 50% narrower than HSE06's, which may itself be too wide."], "caution": "The crystal's structure or ground state is in some doubt; see the notes after the results.", "values": {"electronic_permittivity": 3.68, "refractive_index": 1.92, "principal_refractive_indices": [1.786, 1.979, 1.979], "birefringence": 0.193, "reflectance_below_the_gap": 0.099, "electronic_polarisability_Å3_per_formula_unit": 8.79, "electronic_permittivity_tensor": [[3.92, 0, 0], [0, 3.92, 0], [0, 0, 3.19]], "born_charges_e": [{"site": "Cs", "mean": 1.43, "tensor": [[1.08, 0, 0], [0, 1.61, 0], [0, 0, 1.6]]}, {"site": "Au", "mean": 0.26, "tensor": [[0.67, -1.24, 0], [-1.24, 0.67, 0], [0, 0, -0.58]]}, {"site": "O", "mean": -1.69, "tensor": [[-2.01, 0, 0], [0, -2.03, 0], [0, 0, -1.02]]}]}, "structure": {"cell": {"a": 10.092, "c": 6.137}, "sites": [["Cs", "8i", 0.2981, 0, 0], ["Au", "8h", 0.3532, 0.3532, 0], ["O", "8j", 0.2163, 0.5, 0]], "relaxed_in": "r²SCAN+rVV10", "starting_structure": "a calculated one from the Materials Project"}, "ground_state": {"method": "r²SCAN+rVV10", "program": "dft", "energy_above_hull_meV_per_atom": 0, "magnetic_order": "none"}, "notes_on_the_results": {"notes": ["The remaining notes are on the crystal's structure and ground state.", "Learned potentials relaxed some other structures of this formula and put them higher, and DFT didn't calculate them, so one may still be lower."]}, "run_times": {"this_property": ["HSE06 single point (12 atoms, 3×3×3 k-mesh): 19 s on 16 vCPUs (AMD EPYC).", "HSE06 DFPT permittivity and Born charges with their ground state (12 atoms, 3×3×3 k-mesh, further k-points of its own for the field's response): 59 s on 32 vCPUs (AMD EPYC).", "Together these used 37 vCPU-minutes."]}}